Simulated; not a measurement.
{"formula": "C18H26", "space_group": "P-1", "property": "band gap", "method": {"name": "HSE06, without phonons or spin–orbit coupling, but for the values that name the coupling", "program": "dft", "known_error": ""}, "notes": ["Coordinates of k are in the reciprocal axes of the conventional cell."], "values": {"band_gap_eV": 3.75, "gap_type": "indirect", "valence_top_at": "zone-boundary point k = (0.5, 0, 0.5)", "conduction_bottom_at": "zone-boundary point k = (0, 0, 0.5)", "least_direct_gap_eV": 3.87, "least_direct_gap_at": "zone-boundary point k = (0, 0, 0.5)", "band_gap_with_spin_orbit_eV": 3.75}, "structure": {"cell": {"a": 6.779, "b": 7.412, "c": 8.256, "alpha": 64.69, "beta": 68.41, "gamma": 69.19}, "sites": [["C", "2i", -0.0105, 0.2653, 0.0058], ["C", "2i", -0.0009, 0.1107, 0.9234], ["C", "2i", 0.1075, 0.7729, 0.3523], ["C", "2i", 0.1323, 0.1776, 0.6025], ["C", "2i", 0.1891, 0.8075, 0.1681], ["C", "2i", 0.1948, 0.1094, 0.7596], ["C", "2i", 0.229, 0.6892, 0.4971], ["C", "2i", 0.2721, 0.2128, 0.4092], ["C", "2i", 0.4229, 0.7474, 0.0715], ["H", "2i", -0.0053, 0.4156, 0.898], ["H", "2i", 0.1267, 0.216, 0.066], ["H", "2i", 0.1608, 0.7183, 0.8852], ["H", "2i", 0.1684, 0.7866, 0.5826], ["H", "2i", 0.2069, 0.5355, 0.5911], ["H", "2i", 0.2278, 0.374, 0.3229], ["H", "2i", 0.2503, 0.1215, 0.3447], ["H", "2i", 0.3612, 0.0654, 0.7689], ["H", "2i", 0.4035, 0.6795, 0.4375], ["H", "2i", 0.4447, 0.1743, 0.4043], ["H", "2i", 0.4413, 0.6709, 0.9773], ["H", "2i", 0.4994, 0.8769, -0.014], ["H", "2i", 0.5198, 0.6418, 0.1704]], "relaxed_in": "r²SCAN+rVV10", "starting_structure": "a measured one from the Crystallography Open Database"}, "ground_state": {"method": "r²SCAN+rVV10", "program": "dft", "energy_above_hull_meV_per_atom": 113, "band_gap_eV": 2.89, "magnetic_order": "none"}, "notes_on_the_results": {"notes": ["Spin–orbit coupling doesn't change the gap in r²SCAN on this structure, and so is taken not to change HSE06's.", "The remaining notes are on the crystal's structure and ground state.", "Its volume ends 7% smaller than in the measured structure from which it began. The calculation leaves out thermal and zero-point expansion."]}, "run_times": {"this_property": ["HSE06 single point with band energies (44 atoms, 36 k-points, bands at 6 k-points): 27 s on 16 vCPUs (AMD EPYC).", "r²SCAN single point, 2 runs (44 atoms): 6 s (36 k-points) and 13 s (144 k-points) on 16 vCPUs (AMD EPYC).", "r²SCAN single point with band energies, 2 runs (44 atoms, 36 k-points): 9 s (bands at 60 k-points) and 11 s (bands at 146 k-points) on 16 vCPUs (AMD EPYC).", "r²SCAN+SOC single point with band energies (44 atoms, 36 k-points, with a search for the band edges over many further k-points): 11 s on 16 vCPUs (AMD EPYC).", "Together these used 21 vCPU-minutes.", "Of these, the runs added for a study of the band edges with spin–orbit coupling (methods run: r²SCAN, r²SCAN+SOC) used 13 vCPU-minutes.", "A calculation may also rest on runs that weren't added for it."]}}